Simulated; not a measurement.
{"formula": "Ti3Au2Zn4", "space_group": "C2/m", "property": "electric field gradients and quadrupole couplings", "method": {"name": "r²SCAN", "program": "dft", "known_error": "These runs use the DFT code's usual PAW data, as the ground state did."}, "notes": ["The gradients are for atoms at rest. Vzz is the tensor's principal value of largest size. A coupling is the size of eQVzz/h, for the isotope's tabulated quadrupole moment Q (Stone, IAEA, INDC(NDS)-0833, 2021). A site's number counts its element's sites in the structure's order.", "Spin–orbit coupling is left out, which can move the gradients at and beside Au. In our tests it moved some heavy elements' by next to nothing, and Bi's in Bi₂Se₃ by over half.", "The gradients are those of the magnetic state, whose order, uneven filling of the orbitals or slight distortion can give a site a gradient or an asymmetry that the structure's symmetry forbids. Where it makes a site's atoms differ, the largest is given. An NQR line leaves out the hyperfine field of that order, which would split it.", "The remaining notes are on the crystal's structure and ground state.", "r²SCAN can give a metal moments that are too large, or that the real one lacks, and can choose the wrong order."], "caution": "The crystal's structure or ground state is in some doubt; see the notes after the results.", "values": {"sites": {"Ti1": {"Vzz_1e21_V_per_m2": -6.17, "asymmetry": 0.27, "isotope": "49Ti", "quadrupole_coupling_size_MHz": 36.9, "highest_NQR_line_MHz": 7.84}, "Ti2": {"Vzz_1e21_V_per_m2": -6.15, "asymmetry": 0.11, "isotope": "49Ti", "quadrupole_coupling_size_MHz": 36.7, "highest_NQR_line_MHz": 7.86}, "Au": {"Vzz_1e21_V_per_m2": 21.1, "asymmetry": 0.11, "Vzz_axis": "towards a neighbouring Zn", "isotope": "197Au", "quadrupole_coupling_size_MHz": 279, "highest_NQR_line_MHz": 140}, "Zn1": {"Vzz_1e21_V_per_m2": 7.24, "asymmetry": 0.21, "isotope": "67Zn", "quadrupole_coupling_size_MHz": 21.4, "highest_NQR_line_MHz": 6.35}, "Zn2": {"Vzz_1e21_V_per_m2": 6.66, "asymmetry": 0.37, "isotope": "67Zn", "quadrupole_coupling_size_MHz": 19.6, "highest_NQR_line_MHz": 5.74}}}, "structure": {"cell": {"a": 9.452, "b": 4.355, "c": 8.082, "beta": 121.95}, "sites": [["Ti", "2a", 0, 0, 0], ["Ti", "4i", 0.3334, 0, 0.3333], ["Au", "4i", 0.3894, 0, 0.7253], ["Zn", "4i", 0.0598, 0, 0.3986], ["Zn", "4i", 0.2819, 0, 0.9567]], "relaxed_in": "r²SCAN", "starting_structure": "a calculated one from the Alexandria database"}, "ground_state": {"method": "r²SCAN", "program": "dft", "energy_above_hull_meV_per_atom": 23, "magnetic_order": "antiferromagnetic", "kind_of_order_is_decided_in_this_method": false}, "notes_on_the_results": {"notes": ["By Löwdin's projections in the DFT code, Au's d orbitals hold 9.62 electrons, and dxy + dx²−y² − (dxz + dyz)/2 − dz² is −0.05, with z along the axis of Vzz. These counts move charge from anions to cations, so they compare only between sites with like neighbours, and to about 0.03 electron. A positive imbalance makes Vzz more positive, but uneven p orbitals, which aren't counted, often outweigh it.", "The gradient at Au is less sure than the known error says. Those of linear gold(I) were 11 to 38% too small, and those of square-planar gold(III) up to 1.9 mm/s off, most of all where the measured one is near zero.", "At Ti1, Ti2, Zn1 and Zn2, a coarser mesh of k-points may change the gradient by up to a quarter, or by 0.04 × 10²¹ V/m² where it is small.", "The remaining notes are on the crystal's structure and ground state.", "The magnetic order is undecided, since the lowest states are too close to rank with confidence."]}, "run_times": {"this_property": ["r²SCAN single point with electric field gradients (18 atoms, 756 k-points, spin-polarised): 4.1 min on 16 vCPUs (Intel Xeon).", "r²SCAN single point with electric field gradients on a coarser k-mesh as a check (18 atoms, 360 k-points, spin-polarised): 3.0 min on 16 vCPUs (Intel Xeon).", "r²SCAN single point (18 atoms, 324 k-points, spin-polarised): 2.5 min on 16 vCPUs (AMD EPYC).", "Together these used 2.6 vCPU-hours."]}}